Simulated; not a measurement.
{"formula": "Rb3MnCl6", "space_group": "P2_1/c", "property": "magnetic ground state among collinear orders", "method": {"name": "r²SCAN+U+rVV10 (U = 1.7 eV on Mn)", "program": "dft", "known_error": "On oxides and halides with a U in our tests, it told rightly whether a magnet has a net moment or is an antiferromagnet in 158 of 184, missed measured ordered moments by 0.3 μB on average, and gave an order to 10 of 11 that really have none. Its competing phases and elements may have used any of our builds. Put on one zero, their energies agreed within 0.13 meV per atom in nine of ten, but about one magnetic run in fifty ended in another state."}, "notes": ["The moments are spins alone, and a site's is that within a sphere whose radius is about 0.4 of its atom's shortest bond.", "A label such as Cl1 counts that element's sites, in the structure's order.", "In our tests on five chlorides and bromides, the gap in r²SCAN with a U was up to 1.5 eV too narrow."], "caution": "Some of these results are doubtful; see the notes after them.", "structure": {"cell": {"a": 7.193, "b": 8.042, "c": 12.76, "beta": 124.82}, "sites": [["Rb", "2a", 0, 0, 0], ["Rb", "4e", 0.2886, 0.0811, 0.7559], ["Mn", "2d", 0.5, 0, 0.5], ["Cl", "4e", 0.1949, 0.0327, 0.2901], ["Cl", "4e", 0.2668, 0.6519, 0.039], ["Cl", "4e", 0.3987, 0.2249, 0.06]], "relaxed_in": "r²SCAN+U+rVV10 (U = 1.7 eV on Mn)", "starting_structure": "a calculated one from the Alexandria database"}, "values": {"magnetic_order": "ferromagnetic", "kind_of_order_is_decided_in_this_method": false, "net_moment_μB_per_formula_unit": 4.0, "magnetisation_T": 0.15, "site_moments_μB": {"Mn": 3.77, "Cl1": -0.04, "Cl2": -0.04, "Cl3": 0.05}, "list_of_orders": [{"order": "spins opposed in all of the Mn–Mn pairs at 7.19 Å and half at 7.50 Å", "energy_meV_per_magnetic_atom": 0.0}, {"order": "parallel spins", "energy_meV_per_magnetic_atom": 0}, {"order": "spins opposed in all of the Mn–Mn pairs at 7.19 Å and none at 7.50 Å", "energy_meV_per_magnetic_atom": 0.1}, {"order": "spins opposed in none of the Mn–Mn pairs at 7.19 Å and half at 7.50 Å", "energy_meV_per_magnetic_atom": 0.1}]}, "ground_state": {"method": "r²SCAN+U+rVV10", "program": "dft", "energy_above_hull_meV_per_atom": 43}, "notes_on_the_results": {"notes": ["By their coarse meshes of k-points, the list's energies can be several meV off.", "The magnetic order is undecided, since the lowest states are too close to rank with confidence. One of them has opposed spins and no net moment, and the values are for another. The spins lie 7.2 Å or more apart and hardly couple, so they would be paramagnetic at all but the lowest temperatures.", "This is the lowest state found from six collinear starts. The list's distances and energies, per Mn, are from rougher runs with fewer k-points, on the structure relaxed from parallel spins. In the rougher runs, an opposed order at +0.2 meV per Mn has a gap in r²SCAN+U+rVV10 that is 0.15 eV wider than parallel spins'. The list leaves out further states, from +0.1 up.", "The electrons with a U may settle in several states, and this is the lowest that a search found in this cell."]}}